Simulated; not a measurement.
{"formula": "CeS", "space_group": "Fm-3m", "property": "relaxed structure and ground state", "method": {"name": "PBE+D3", "program": "dft", "in_general": "The crystal is relaxed with density functional theory in a plane-wave PAW code, using PBE+D3, with spin. That is PBE, a GGA functional, with the D3(BJ) correction for dispersion forces. DFT starts from a learned potential's guess (PET-MAD or PET-OMat) where that lies near the starting structure, and from the starting structure too where the guess goes far. A few collinear magnetic orders are tried wherever a moment survives, and the relaxation keeps the starting symmetry unless such an order lowers it. All this is at 0 K, for perfectly ordered crystals, without zero-point energy, spin–orbit coupling or a Hubbard U."}, "notes": ["Ce's 4f electrons are in the valence. Functionals often place such levels poorly, and we haven't tested PBE+D3 on them."], "structure": {"cell": {"a": 5.618}, "sites": [["Ce", "4a", 0, 0, 0], ["S", "4b", 0.5, 0.5, 0.5]], "relaxed_in": "PBE+D3", "starting_structure": "a measured one from the Crystallography Open Database", "before_relaxation": {"space_group": "Fm-3m", "cell": {"a": 5.778}, "sites": [["Ce", "4a", 0, 0, 0], ["S", "4b", 0.5, 0.5, 0.5]]}}, "values": {"volume_Å3_per_atom": 22.16, "density_g_per_cm3": 6.45, "formation_energy_eV_per_atom": -2.11, "band_gap_eV": 0.0, "magnetic_order": "none"}, "measured": ["Measured at an unlisted temperature: a = 5.778 Å (Wyckoff, Crystal Structures, volume 1, 1963; COD 9008614). The relaxed volume is 8.1% smaller."], "notes_on_the_results": {"notes": ["Relaxed CeS: space group Fm-3m, 2 atoms in the primitive cell, 22.16 Å³ per atom, 6.45 g/cm³", "Neighbours: Ce has 6 S at 2.81 Å and 12 Ce at 3.97 Å [CeS₆ octahedron]. S has 6 Ce at 2.81 Å.", "Formation energy: −2.110 eV per atom, from fcc Ce (space group Fm-3m) and orthorhombic S₈ (space group Fddd).", "Magnetism: no moments.", "No state is clearly lower than this one, of those found from five collinear starts.", "Band gap (PBE+D3): none, so it is a metal. The density of states at the Fermi level, averaged over about 0.1 eV, is 1.64 per eV per atom."]}, "run_times": {"this_calculation": ["PBE+D3 single point, 8 runs: from 1 s (2 atoms, 11×11×11 k-mesh, light settings) to 26 s (4 atoms, 864 k-points, spin-polarised, light settings) on 4 vCPUs, summing to 55 s.", "PBE+D3 relaxation, 4 runs (2 atoms): from 6 s (17×17×17 k-mesh, 4 steps) to 20 s (2,000 k-points, spin-polarised, 5 steps) on 4 vCPUs, summing to 45 s.", "PBE+D3 relaxation (4 atoms, 2,744 k-points, spin-polarised, 4 steps): 40 s on 16 vCPUs (AMD EPYC).", "PBE+D3 single point with band energies (2 atoms, 1,024 k-points, bands at 177 k-points): 2 s on 4 vCPUs (Intel Xeon).", "s-dftd3, D3 dispersion energies at several volumes (2 atoms): 2 s on 4 vCPUs (AMD EPYC).", "Together these used 18 vCPU-minutes."]}}